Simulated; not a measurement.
{"material": "amorphous B₂O₃ on GaN", "family": "amorphous insulators on GaN and silicon carbide", "design": {"channel": "GaN", "host": "B", "guest": null, "share": 0.2, "nitrogen": 0}, "what": "one periodic stack of amorphous B₂O₃ and GaN(0001), with two interfaces", "formula": "Ga120B56H18N120O93", "method": "Quenched from the melt with the learned potential PET-MAD, and partly relaxed in r²SCAN with the channel's inner planes held. The barriers use this stack's line-up, HSE06 edges for the channel, and dielectric-dependent PBE0 edges for the vibrating glass. The channel is two mirrored halves, whose backs are capped with hydrogen and face each other across a gap.", "check_against_measurements": {"summary": "Barriers for holes were compared with 18 photoemission values from three groups, mostly of simple oxides on GaN. A change of insulator within one group's values was 0.63 eV off, against 1.03 eV for predicting no change, but among the metal oxides alone it was hardly better than predicting no change. Barriers for electrons failed the same check (1.6 eV off, no better than no change), and oxynitrides, the interface's own dipole and the other properties are unchecked.", "properties": {"barrier for holes": {"bar": "missed, with an error in a change of 0.63 eV, where 0.5 was allowed and predicting no change gives 1.03", "least_change_taken_as_resolved": "0.65 eV"}}, "failed": {"barrier for electrons": "an error in a change of 1.63 eV, against a bar of 0.50 and 1.60 for predicting no change"}}, "known_limit": "Against 12 measured cases on GaN and SiC, ten of this method's conduction edges were within about 0.8 eV, as often high as low. MgO's was about 3 eV too low, and that of an oxide of Al and Ti 1.5 eV too high. So a change in the barrier for electrons between insulators was no better than predicting none.", "caveats": ["By our own rule, a cell is partly crystallised if its cations' strongest Bragg peak is over half a perfect crystal's. Glassy ones have 0.15 to 0.4 of it, and some lie between.", "The hybrid's gaps of these glasses can miss those of real films by about 2 eV either way. Silica's is 9.9 eV against a measured 8.9 (Afanas'ev and Stesmans, 2000), and MgO's barriers on GaN are 2.3 eV for holes and 0.1 for electrons, against a measured 1.2 and 2.8 (Supardan and colleagues, 2019)."], "quench_ps": 13.8, "partly_crystallised": false, "strongest_bragg_peak_of_the_cations": 0.179, "barriers_ev": {"electrons": 4.731, "holes": 2.498}, "r2scan_gap_at_one_k_point_ev": 2.342, "largest_force_left_ev_angstrom": 0.176, "structure_from_learned_potential": {"lattice_angstrom": [[9.567, 5.524, 0.0], [-9.567, 5.524, 0.0], [0.0, 0.0, 48.783]], "sites_fractional": [["Ga", 0.995, 0.4929, 0.5753], ["Ga", 0.164, 0.8315, 0.5737], ["Ga", 0.9982, 0.9921, 0.5757], ["Ga", 0.164, 0.328, 0.5754], ["Ga", 0.3307, 0.66, 0.5732], ["Ga", 0.3312, 0.1672, 0.5735], ["Ga", 0.4993, 0.5016, 0.5737], ["Ga", 0.6611, 0.8263, 0.5736], ["Ga", 0.4958, 0.992, 0.5753], ["Ga", 0.6636, 0.3305, 0.5749], ["Ga", 0.8245, 0.6657, 0.5753], ["Ga", 0.8343, 0.1616, 0.5768], ["N", 0.1623, 0.6624, 0.5625], ["N", 0.3345, 0.001, 0.5623], ["N", 0.1614, 0.1589, 0.5622], ["N", 0.3291, 0.4934, 0.5614], ["N", 0.4968, 0.83, 0.5609], ["N", 0.4975, 0.3306, 0.5606], ["N", 0.6618, 0.6622, 0.5598], ["N", 0.8333, 0.9939, 0.5624], ["N", 0.6649, 0.1617, 0.564], ["N", 0.8287, 0.4996, 0.5628], ["N", 0.996, 0.8283, 0.5615], ["N", 0.9989, 0.3276, 0.5619], ["Ga", 0.1655, 0.6656, 0.522], ["Ga", 0.3341, 0.0006, 0.5218], ["Ga", 0.1655, 0.1655, 0.5219], ["Ga", 0.333, 0.4987, 0.5216], ["Ga", 0.5001, 0.8331, 0.5214], ["Ga", 0.5001, 0.3334, 0.5214], ["Ga", 0.6663, 0.666, 0.521], ["Ga", 0.8339, 0.9994, 0.5223], ["Ga", 0.6669, 0.166, 0.5227], ["Ga", 0.8326, 0.5006, 0.5224], ["Ga", 0.9988, 0.8329, 0.5218], ["Ga", 0.9999, 0.3323, 0.5222], ["N", 0.0, 0.5, 0.5088], ["N", 0.1667, 0.8333, 0.5088], ["N", 0.0, 0.0, 0.5088], ["N", 0.1667, 0.3333, 0.5088], ["N", 0.3333, 0.6667, 0.5088], ["N", 0.3333, 0.1667, 0.5088], ["N", 0.5, 0.5, 0.5088], ["N", 0.6667, 0.8333, 0.5088], ["N", 0.5, 0.0, 0.5088], ["N", 0.6667, 0.3333, 0.5088], ["N", 0.8333, 0.6667, 0.5088], ["N", 0.8333, 0.1667, 0.5088], ["Ga", 0.0, 0.5, 0.4687], ["Ga", 0.1667, 0.8333, 0.4687], ["Ga", 0.0, 0.0, 0.4687], ["Ga", 0.1667, 0.3333, 0.4687], ["Ga", 0.3333, 0.6667, 0.4687], ["Ga", 0.3333, 0.1667, 0.4687], ["Ga", 0.5, 0.5, 0.4687], ["Ga", 0.6667, 0.8333, 0.4687], ["Ga", 0.5, 0.0, 0.4687], ["Ga", 0.6667, 0.3333, 0.4687], ["Ga", 0.8333, 0.6667, 0.4687], ["Ga", 0.8333, 0.1667, 0.4687], ["N", 0.1667, 0.6667, 0.4556], ["N", 0.3333, 1.0, 0.4556], ["N", 0.1667, 0.1667, 0.4556], ["N", 0.3333, 0.5, 0.4556], ["N", 0.5, 0.8333, 0.4556], ["N", 0.5, 0.3333, 0.4556], ["N", 0.6667, 0.6667, 0.4556], ["N", 0.8333, 1.0, 0.4556], ["N", 0.6667, 0.1667, 0.4556], ["N", 0.8333, 0.5, 0.4556], ["N", 0.0, 0.8333, 0.4556], ["N", 1.0, 0.3333, 0.4556], ["Ga", 0.1667, 0.6667, 0.4154], ["Ga", 0.3333, 1.0, 0.4154], ["Ga", 0.1667, 0.1667, 0.4154], ["Ga", 0.3333, 0.5, 0.4154], ["Ga", 0.5, 0.8333, 0.4154], ["Ga", 0.5, 0.3333, 0.4154], ["Ga", 0.6667, 0.6667, 0.4154], ["Ga", 0.8333, 1.0, 0.4154], ["Ga", 0.6667, 0.1667, 0.4154], ["Ga", 0.8333, 0.5, 0.4154], ["Ga", 0.0, 0.8333, 0.4154], ["Ga", 1.0, 0.3333, 0.4154], ["N", 0.0, 0.5, 0.4023], ["N", 0.1667, 0.8333, 0.4023], ["N", 0.0, 0.0, 0.4023], ["N", 0.1667, 0.3333, 0.4023], ["N", 0.3333, 0.6667, 0.4023], ["N", 0.3333, 0.1667, 0.4023], ["N", 0.5, 0.5, 0.4023], ["N", 0.6667, 0.8333, 0.4023], ["N", 0.5, 0.0, 0.4023], ["N", 0.6667, 0.3333, 0.4023], ["N", 0.8333, 0.6667, 0.4023], ["N", 0.8333, 0.1667, 0.4023], ["Ga", 0.0, 0.5, 0.3622], ["Ga", 0.1667, 0.8333, 0.3622], ["Ga", 0.0, 0.0, 0.3622], ["Ga", 0.1667, 0.3333, 0.3622], ["Ga", 0.3333, 0.6667, 0.3622], ["Ga", 0.3333, 0.1667, 0.3622], ["Ga", 0.5, 0.5, 0.3622], ["Ga", 0.6667, 0.8333, 0.3622], ["Ga", 0.5, 0.0, 0.3622], ["Ga", 0.6667, 0.3333, 0.3622], ["Ga", 0.8333, 0.6667, 0.3622], ["Ga", 0.8333, 0.1667, 0.3622], ["N", 0.1667, 0.6667, 0.3491], ["N", 0.3333, 1.0, 0.3491], ["N", 0.1667, 0.1667, 0.3491], ["N", 0.3333, 0.5, 0.3491], ["N", 0.5, 0.8333, 0.3491], ["N", 0.5, 0.3333, 0.3491], ["N", 0.6667, 0.6667, 0.3491], ["N", 0.8333, 1.0, 0.3491], ["N", 0.6667, 0.1667, 0.3491], ["N", 0.8333, 0.5, 0.3491], ["N", 0.0, 0.8333, 0.3491], ["N", 1.0, 0.3333, 0.3491], ["H", 0.3333, 1.0, 0.3282], ["H", 0.1667, 0.1667, 0.3282], ["H", 0.3333, 0.5, 0.3282], ["H", 0.5, 0.8333, 0.3282], ["H", 0.6667, 0.6667, 0.3282], ["H", 0.6667, 0.1667, 0.3282], ["H", 0.8333, 0.5, 0.3282], ["H", 0.0, 0.8333, 0.3282], ["H", 1.0, 0.3333, 0.3282], ["Ga", 0.0042, 0.5019, 0.007], ["Ga", 0.1707, 0.8356, 0.9984], ["Ga", 0.0041, 0.0125, 0.001], ["Ga", 0.1609, 0.3195, 0.0009], ["Ga", 0.3309, 0.667, 0.9998], ["Ga", 0.3403, 0.1807, 0.9999], ["Ga", 0.5017, 0.5008, 0.0032], ["Ga", 0.6598, 0.8258, 0.9996], ["Ga", 0.5017, 0.0021, 0.9982], ["Ga", 0.6682, 0.3337, 0.9999], ["Ga", 0.8373, 0.6712, 0.9997], ["Ga", 0.8306, 0.1676, 0.9998], ["N", 0.1672, 0.6695, 0.0148], ["N", 0.3359, 0.0074, 0.0111], ["N", 0.1737, 0.1662, 0.0161], ["N", 0.3272, 0.4955, 0.0123], ["N", 0.4975, 0.8333, 0.0129], ["N", 0.5064, 0.3376, 0.0146], ["N", 0.6702, 0.6666, 0.0141], ["N", 0.8276, 0.9974, 0.0117], ["N", 0.665, 0.1676, 0.0136], ["N", 0.8366, 0.5024, 0.013], ["N", 0.0054, 0.8419, 0.0117], ["N", 0.0006, 0.3322, 0.0138], ["Ga", 0.1684, 0.6688, 0.0543], ["Ga", 0.3342, 0.0016, 0.0519], ["Ga", 0.1682, 0.1664, 0.0546], ["Ga", 0.3318, 0.4994, 0.053], ["Ga", 0.5, 0.8341, 0.0528], ["Ga", 0.5004, 0.3329, 0.0539], ["Ga", 0.6677, 0.6673, 0.0536], ["Ga", 0.832, 0.9991, 0.0527], ["Ga", 0.6656, 0.1663, 0.053], ["Ga", 0.8318, 0.5001, 0.0537], ["Ga", 0.0017, 0.8351, 0.0524], ["Ga", 1.0, 0.3316, 0.0541], ["N", 0.0, 0.5, 0.0664], ["N", 0.1667, 0.8333, 0.0664], ["N", 0.0, 0.0, 0.0664], ["N", 0.1667, 0.3333, 0.0664], ["N", 0.3333, 0.6667, 0.0664], ["N", 0.3333, 0.1667, 0.0664], ["N", 0.5, 0.5, 0.0664], ["N", 0.6667, 0.8333, 0.0664], ["N", 0.5, 0.0, 0.0664], ["N", 0.6667, 0.3333, 0.0664], ["N", 0.8333, 0.6667, 0.0664], ["N", 0.8333, 0.1667, 0.0664], ["Ga", 0.0, 0.5, 0.1065], ["Ga", 0.1667, 0.8333, 0.1065], ["Ga", 0.0, 0.0, 0.1065], ["Ga", 0.1667, 0.3333, 0.1065], ["Ga", 0.3333, 0.6667, 0.1065], ["Ga", 0.3333, 0.1667, 0.1065], ["Ga", 0.5, 0.5, 0.1065], ["Ga", 0.6667, 0.8333, 0.1065], ["Ga", 0.5, 0.0, 0.1065], ["Ga", 0.6667, 0.3333, 0.1065], ["Ga", 0.8333, 0.6667, 0.1065], ["Ga", 0.8333, 0.1667, 0.1065], ["N", 0.1667, 0.6667, 0.1196], ["N", 0.3333, 1.0, 0.1196], ["N", 0.1667, 0.1667, 0.1196], ["N", 0.3333, 0.5, 0.1196], ["N", 0.5, 0.8333, 0.1196], ["N", 0.5, 0.3333, 0.1196], ["N", 0.6667, 0.6667, 0.1196], ["N", 0.8333, 1.0, 0.1196], ["N", 0.6667, 0.1667, 0.1196], ["N", 0.8333, 0.5, 0.1196], ["N", 0.0, 0.8333, 0.1196], ["N", 1.0, 0.3333, 0.1196], ["Ga", 0.1667, 0.6667, 0.1597], ["Ga", 0.3333, 1.0, 0.1597], ["Ga", 0.1667, 0.1667, 0.1597], ["Ga", 0.3333, 0.5, 0.1597], ["Ga", 0.5, 0.8333, 0.1597], ["Ga", 0.5, 0.3333, 0.1597], ["Ga", 0.6667, 0.6667, 0.1597], ["Ga", 0.8333, 1.0, 0.1597], ["Ga", 0.6667, 0.1667, 0.1597], ["Ga", 0.8333, 0.5, 0.1597], ["Ga", 0.0, 0.8333, 0.1597], ["Ga", 1.0, 0.3333, 0.1597], ["N", 0.0, 0.5, 0.1728], ["N", 0.1667, 0.8333, 0.1728], ["N", 0.0, 0.0, 0.1728], ["N", 0.1667, 0.3333, 0.1728], ["N", 0.3333, 0.6667, 0.1728], ["N", 0.3333, 0.1667, 0.1728], ["N", 0.5, 0.5, 0.1728], ["N", 0.6667, 0.8333, 0.1728], ["N", 0.5, 0.0, 0.1728], ["N", 0.6667, 0.3333, 0.1728], ["N", 0.8333, 0.6667, 0.1728], ["N", 0.8333, 0.1667, 0.1728], ["Ga", 0.0, 0.5, 0.213], ["Ga", 0.1667, 0.8333, 0.213], ["Ga", 0.0, 0.0, 0.213], ["Ga", 0.1667, 0.3333, 0.213], ["Ga", 0.3333, 0.6667, 0.213], ["Ga", 0.3333, 0.1667, 0.213], ["Ga", 0.5, 0.5, 0.213], ["Ga", 0.6667, 0.8333, 0.213], ["Ga", 0.5, 0.0, 0.213], ["Ga", 0.6667, 0.3333, 0.213], ["Ga", 0.8333, 0.6667, 0.213], ["Ga", 0.8333, 0.1667, 0.213], ["N", 0.1667, 0.6667, 0.2261], ["N", 0.3333, 1.0, 0.2261], ["N", 0.1667, 0.1667, 0.2261], ["N", 0.3333, 0.5, 0.2261], ["N", 0.5, 0.8333, 0.2261], ["N", 0.5, 0.3333, 0.2261], ["N", 0.6667, 0.6667, 0.2261], ["N", 0.8333, 1.0, 0.2261], ["N", 0.6667, 0.1667, 0.2261], ["N", 0.8333, 0.5, 0.2261], ["N", 0.0, 0.8333, 0.2261], ["N", 1.0, 0.3333, 0.2261], ["H", 0.3333, 1.0, 0.247], ["H", 0.1667, 0.1667, 0.247], ["H", 0.3333, 0.5, 0.247], ["H", 0.5, 0.8333, 0.247], ["H", 0.6667, 0.6667, 0.247], ["H", 0.6667, 0.1667, 0.247], ["H", 0.8333, 0.5, 0.247], ["H", 0.0, 0.8333, 0.247], ["H", 1.0, 0.3333, 0.247], ["O", 0.6681, 0.0584, 0.7549], ["O", 0.8962, 0.1804, 0.7721], ["O", 0.317, 0.0032, 0.7824], ["O", 0.1909, 0.8037, 0.9629], ["O", 0.2925, 0.302, 0.6536], ["O", 0.6248, 0.7714, 0.9637], ["O", 0.7217, 0.6287, 0.8044], ["O", 0.8076, 0.2099, 0.9648], ["O", 0.5371, 0.1469, 0.8021], ["O", 0.1437, 0.1143, 0.8097], ["O", 0.5707, 0.2693, 0.6609], ["B", 0.7993, 0.1728, 0.754], ["B", 0.2317, 0.9607, 0.7603], ["O", 0.7923, 0.7125, 0.7602], ["O", 0.2113, 0.0623, 0.7484], ["B", 0.44, 0.4233, 0.7037], ["O", 0.3898, 0.2479, 0.8099], ["B", 0.7658, 0.258, 0.8785], ["O", 0.0924, 0.236, 0.9274], ["B", 0.9134, 0.4858, 0.6315], ["O", 0.8727, 0.3689, 0.8654], ["O", 0.9972, 0.6202, 0.731], ["O", 0.3352, 0.6503, 0.6106], ["B", 0.0101, 0.4664, 0.8664], ["B", 0.6883, 0.0159, 0.8962], ["B", 0.6746, 0.854, 0.8573], ["O", 0.4908, 0.5137, 0.8816], ["B", 0.1303, 0.0819, 0.7316], ["B", 0.4989, 0.2336, 0.7124], ["B", 0.7393, 0.4288, 0.9427], ["O", 0.0484, 0.8359, 0.652], ["O", 0.2303, 0.5227, 0.806], ["B", 0.4817, 0.5164, 0.909], ["B", 0.0167, 0.0267, 0.8216], ["O", 0.8642, 0.7748, 0.9185], ["O", 0.9798, 0.9931, 0.9431], ["O", 0.1297, 0.3698, 0.768], ["B", 0.2635, 0.283, 0.6264], ["O", 0.6062, 0.4947, 0.8446], ["O", 0.3814, 0.8057, 0.6505], ["B", 0.2695, 0.1343, 0.8188], ["B", 0.2376, 0.3483, 0.6741], ["O", 0.8167, 0.7121, 0.6111], ["O", 0.4266, 0.3035, 0.7143], ["O", 0.0136, 0.0971, 0.6555], ["O", 0.9995, 0.0, 0.8488], ["O", 0.6419, 0.255, 0.8821], ["B", 0.151, 0.5786, 0.9077], ["O", 0.0344, 0.3895, 0.9508], ["B", 0.9335, 0.9154, 0.9192], ["O", 0.5272, 0.6901, 0.7319], ["B", 0.4161, 0.3822, 0.9508], ["O", 0.8465, 0.1209, 0.6125], ["O", 0.5458, 0.5779, 0.7723], ["B", 0.8025, 0.1695, 0.6338], ["B", 0.5834, 0.5821, 0.8609], ["B", 0.6145, 0.6659, 0.7158], ["B", 0.7533, 0.7825, 0.6211], ["O", 0.7543, 0.7625, 0.714], ["B", 0.8884, 0.3245, 0.9503], ["B", 0.7678, 0.9335, 0.8094], ["O", 0.6427, 0.7864, 0.61], ["O", 0.6851, 0.9016, 0.7865], ["B", 0.2342, 0.7208, 0.9507], ["O", 0.8376, 0.3931, 0.935], ["B", 0.5183, 0.2592, 0.8066], ["B", 0.0117, 0.2902, 0.7829], ["O", 0.6853, 0.1802, 0.6312], ["O", 0.3516, 0.2332, 0.6129], ["B", 0.0495, 0.7575, 0.7373], ["B", 0.3872, 0.7679, 0.6237], ["B", 0.4125, 0.934, 0.6398], ["O", 0.5121, 0.1248, 0.9215], ["O", 0.9518, 0.9832, 0.8949], ["O", 0.6456, 0.7192, 0.8544], ["O", 0.0453, 0.1667, 0.9744], ["O", 0.718, 0.9389, 0.8349], ["B", 0.9458, 0.9836, 0.6397], ["B", 0.5518, 0.6523, 0.9503], ["B", 0.6143, 0.9622, 0.7757], ["B", 0.8258, 0.6691, 0.9372], ["O", 0.4446, 0.9132, 0.612], ["O", 0.4082, 0.0848, 0.8775], ["B", 0.9955, 0.2069, 0.6627], ["B", 0.6861, 0.641, 0.7781], ["O", 0.9726, 0.6589, 0.685], ["B", 0.4453, 0.0238, 0.7897], ["B", 0.0836, 0.8852, 0.6258], ["O", 0.4837, 0.9264, 0.785], ["B", 0.52, 0.155, 0.8942], ["O", 0.1718, 0.021, 0.8823], ["O", 0.6526, 0.3736, 0.9643], ["O", 0.325, 0.4256, 0.6947], ["O", 0.7416, 0.5357, 0.9274], ["O", 0.8172, 0.875, 0.643], ["B", 0.0441, 0.0025, 0.8748], ["B", 0.2358, 0.4907, 0.779], ["B", 0.4933, 0.3493, 0.6138], ["O", 0.4382, 0.1152, 0.696], ["B", 0.671, 0.2962, 0.6398], ["O", 0.176, 0.3085, 0.6124], ["B", 0.1055, 0.3663, 0.9298], ["O", 0.3004, 0.6587, 0.9632], ["B", 0.7556, 0.3271, 0.7229], ["O", 0.4923, 0.5173, 0.9644], ["O", 0.202, 0.6942, 0.9231], ["B", 0.0098, 0.6996, 0.6589], ["O", 0.1697, 0.8649, 0.6102], ["O", 0.4178, 0.3899, 0.9231], ["O", 0.3389, 0.5806, 0.7621], ["O", 0.0174, 0.6164, 0.6391], ["O", 0.1719, 0.827, 0.7514], ["O", 0.1802, 0.4689, 0.9116], ["O", 0.9035, 0.9687, 0.8048], ["O", 0.6527, 0.8971, 0.8819], ["O", 0.1043, 0.4847, 0.8465], ["B", 0.8386, 0.7686, 0.7347], ["B", 0.6529, 0.5058, 0.8186], ["B", 0.5557, 0.0452, 0.9358], ["O", 0.8725, 0.2045, 0.6583], ["O", 0.005, 0.3203, 0.8101], ["O", 0.9795, 0.8267, 0.7305], ["O", 0.6347, 0.3872, 0.8059], ["O", 0.6324, 0.9979, 0.9218], ["O", 0.8191, 0.4359, 0.7049], ["B", 0.9292, 0.5672, 0.7063], ["O", 0.401, 0.0374, 0.6498], ["O", 0.2731, 0.0461, 0.8382], ["O", 0.5105, 0.4767, 0.6111], ["O", 0.5694, 0.5416, 0.703], ["B", 0.0406, 0.1348, 0.947], ["O", 0.5982, 0.316, 0.6116], ["O", 0.8683, 0.6944, 0.9635], ["B", 0.4709, 0.1413, 0.669], ["O", 0.1047, 0.3241, 0.6735], ["O", 0.5139, 0.0055, 0.9616], ["B", 0.1118, 0.4407, 0.8211], ["O", 0.0323, 0.9768, 0.6169], ["O", 0.8329, 0.2831, 0.7369], ["O", 0.6147, 0.266, 0.7272], ["O", 0.5342, 0.6411, 0.9228], ["B", 0.2847, 0.0515, 0.8661], ["O", 0.781, 0.1465, 0.8858], ["O", 0.0667, 0.1193, 0.7166], ["O", 0.3398, 0.2689, 0.9665], ["O", 0.7911, 0.425, 0.6451], ["O", 0.9353, 0.424, 0.6093], ["B", 0.4707, 0.6168, 0.7555], ["O", 0.0613, 0.5627, 0.8872]]}, "structure_after_r2scan": {"lattice_angstrom": [[9.567, 5.524, 0.0], [-9.567, 5.524, 0.0], [0.0, 0.0, 48.783]], "sites_fractional": [["Ga", 0.997, 0.4955, 0.5757], ["Ga", 0.1644, 0.8336, 0.574], ["Ga", 0.9995, 0.9947, 0.5758], ["Ga", 0.1647, 0.3303, 0.5757], ["Ga", 0.3318, 0.6637, 0.5741], ["Ga", 0.3323, 0.1696, 0.5735], ["Ga", 0.5005, 0.5039, 0.5737], ["Ga", 0.6619, 0.8281, 0.5738], ["Ga", 0.4967, 0.9954, 0.5752], ["Ga", 0.6644, 0.3324, 0.5744], ["Ga", 0.8257, 0.6681, 0.5756], ["Ga", 0.835, 0.1625, 0.5766], ["N", 0.1638, 0.6651, 0.5625], ["N", 0.3347, 0.0029, 0.5623], ["N", 0.1626, 0.1615, 0.5622], ["N", 0.3302, 0.497, 0.5618], ["N", 0.4978, 0.8327, 0.5612], ["N", 0.4983, 0.3328, 0.5603], ["N", 0.663, 0.6642, 0.5598], ["N", 0.8341, 0.9954, 0.5624], ["N", 0.6661, 0.1637, 0.5637], ["N", 0.8307, 0.5014, 0.563], ["N", 0.9969, 0.8306, 0.5615], ["N", 0.9995, 0.3299, 0.5621], ["Ga", 0.1658, 0.666, 0.5222], ["Ga", 0.334, 0.0008, 0.5219], ["Ga", 0.1655, 0.1658, 0.522], ["Ga", 0.333, 0.4993, 0.5219], ["Ga", 0.5001, 0.8333, 0.5216], ["Ga", 0.5, 0.3337, 0.5213], ["Ga", 0.6665, 0.6662, 0.5211], ["Ga", 0.834, 0.9995, 0.5224], ["Ga", 0.667, 0.1662, 0.5226], ["Ga", 0.8331, 0.501, 0.5225], ["Ga", 0.999, 0.8331, 0.5219], ["Ga", 0.0001, 0.3327, 0.5224], ["N", 0.0, 0.5, 0.5088], ["N", 0.1667, 0.8333, 0.5088], ["N", 0.0, 0.0, 0.5088], ["N", 0.1667, 0.3333, 0.5088], ["N", 0.3333, 0.6667, 0.5088], ["N", 0.3333, 0.1667, 0.5088], ["N", 0.5, 0.5, 0.5088], ["N", 0.6667, 0.8333, 0.5088], ["N", 0.5, 0.0, 0.5088], ["N", 0.6667, 0.3333, 0.5088], ["N", 0.8333, 0.6667, 0.5088], ["N", 0.8333, 0.1667, 0.5088], ["Ga", 0.0, 0.5, 0.4687], ["Ga", 0.1667, 0.8333, 0.4687], ["Ga", 0.0, 0.0, 0.4687], ["Ga", 0.1667, 0.3333, 0.4687], ["Ga", 0.3333, 0.6667, 0.4687], ["Ga", 0.3333, 0.1667, 0.4687], ["Ga", 0.5, 0.5, 0.4687], ["Ga", 0.6667, 0.8333, 0.4687], ["Ga", 0.5, 0.0, 0.4687], ["Ga", 0.6667, 0.3333, 0.4687], ["Ga", 0.8333, 0.6667, 0.4687], ["Ga", 0.8333, 0.1667, 0.4687], ["N", 0.1667, 0.6667, 0.4556], ["N", 0.3333, 1.0, 0.4556], ["N", 0.1667, 0.1667, 0.4556], ["N", 0.3333, 0.5, 0.4556], ["N", 0.5, 0.8333, 0.4556], ["N", 0.5, 0.3333, 0.4556], ["N", 0.6667, 0.6667, 0.4556], ["N", 0.8333, 1.0, 0.4556], ["N", 0.6667, 0.1667, 0.4556], ["N", 0.8333, 0.5, 0.4556], ["N", 0.0, 0.8333, 0.4556], ["N", 1.0, 0.3333, 0.4556], ["Ga", 0.1667, 0.6667, 0.4154], ["Ga", 0.3333, 1.0, 0.4154], ["Ga", 0.1667, 0.1667, 0.4154], ["Ga", 0.3333, 0.5, 0.4154], ["Ga", 0.5, 0.8333, 0.4154], ["Ga", 0.5, 0.3333, 0.4154], ["Ga", 0.6667, 0.6667, 0.4154], ["Ga", 0.8333, 1.0, 0.4154], ["Ga", 0.6667, 0.1667, 0.4154], ["Ga", 0.8333, 0.5, 0.4154], ["Ga", 0.0, 0.8333, 0.4154], ["Ga", 1.0, 0.3333, 0.4154], ["N", 0.0, 0.5, 0.4023], ["N", 0.1667, 0.8333, 0.4023], ["N", 0.0, 0.0, 0.4023], ["N", 0.1667, 0.3333, 0.4023], ["N", 0.3333, 0.6667, 0.4023], ["N", 0.3333, 0.1667, 0.4023], ["N", 0.5, 0.5, 0.4023], ["N", 0.6667, 0.8333, 0.4023], ["N", 0.5, 0.0, 0.4023], ["N", 0.6667, 0.3333, 0.4023], ["N", 0.8333, 0.6667, 0.4023], ["N", 0.8333, 0.1667, 0.4023], ["Ga", 0.0, 0.5, 0.3622], ["Ga", 0.1667, 0.8333, 0.3622], ["Ga", 0.0, 0.0, 0.3622], ["Ga", 0.1667, 0.3333, 0.3622], ["Ga", 0.3333, 0.6667, 0.3622], ["Ga", 0.3333, 0.1667, 0.3622], ["Ga", 0.5, 0.5, 0.3622], ["Ga", 0.6667, 0.8333, 0.3622], ["Ga", 0.5, 0.0, 0.3622], ["Ga", 0.6667, 0.3333, 0.3622], ["Ga", 0.8333, 0.6667, 0.3622], ["Ga", 0.8333, 0.1667, 0.3622], ["N", 0.1667, 0.6667, 0.3491], ["N", 0.3333, 1.0, 0.3491], ["N", 0.1667, 0.1667, 0.3491], ["N", 0.3333, 0.5, 0.3491], ["N", 0.5, 0.8333, 0.3491], ["N", 0.5, 0.3333, 0.3491], ["N", 0.6667, 0.6667, 0.3491], ["N", 0.8333, 1.0, 0.3491], ["N", 0.6667, 0.1667, 0.3491], ["N", 0.8333, 0.5, 0.3491], ["N", 0.0, 0.8333, 0.3491], ["N", 1.0, 0.3333, 0.3491], ["H", 0.3333, 1.0, 0.3282], ["H", 0.1667, 0.1667, 0.3282], ["H", 0.3333, 0.5, 0.3282], ["H", 0.5, 0.8333, 0.3282], ["H", 0.6667, 0.6667, 0.3282], ["H", 0.6667, 0.1667, 0.3282], ["H", 0.8333, 0.5, 0.3282], ["H", 0.0, 0.8333, 0.3282], ["H", 1.0, 0.3333, 0.3282], ["Ga", 0.0055, 0.5017, 0.0068], ["Ga", 0.1707, 0.8355, 0.9988], ["Ga", 0.0056, 0.0119, 0.0006], ["Ga", 0.1599, 0.3182, 0.0003], ["Ga", 0.3313, 0.6675, 0.9994], ["Ga", 0.3408, 0.1796, 0.9997], ["Ga", 0.5013, 0.5004, 0.0028], ["Ga", 0.6595, 0.8247, 0.9991], ["Ga", 0.5015, 0.0031, 0.9977], ["Ga", 0.6687, 0.3345, 0.9997], ["Ga", 0.8372, 0.6716, 0.9994], ["Ga", 0.8296, 0.1654, 0.9995], ["N", 0.1682, 0.6692, 0.0149], ["N", 0.3361, 0.0069, 0.0114], ["N", 0.1746, 0.1667, 0.016], ["N", 0.3272, 0.4954, 0.012], ["N", 0.4984, 0.8346, 0.0125], ["N", 0.5069, 0.3378, 0.0145], ["N", 0.6696, 0.666, 0.014], ["N", 0.8283, 0.9964, 0.0115], ["N", 0.6657, 0.1679, 0.0133], ["N", 0.8378, 0.5034, 0.0129], ["N", 0.0053, 0.8413, 0.0119], ["N", 1.0, 0.3305, 0.0135], ["Ga", 0.1685, 0.6688, 0.0543], ["Ga", 0.3343, 0.0017, 0.052], ["Ga", 0.1683, 0.1664, 0.0545], ["Ga", 0.3316, 0.4993, 0.0527], ["Ga", 0.5, 0.8344, 0.0525], ["Ga", 0.5003, 0.333, 0.0537], ["Ga", 0.6676, 0.6672, 0.0535], ["Ga", 0.832, 0.9988, 0.0525], ["Ga", 0.6655, 0.1663, 0.0528], ["Ga", 0.8319, 0.5004, 0.0535], ["Ga", 0.0016, 0.8351, 0.0524], ["Ga", 0.9999, 0.3313, 0.0539], ["N", 0.0, 0.5, 0.0664], ["N", 0.1667, 0.8333, 0.0664], ["N", 0.0, 0.0, 0.0664], ["N", 0.1667, 0.3333, 0.0664], ["N", 0.3333, 0.6667, 0.0664], ["N", 0.3333, 0.1667, 0.0664], ["N", 0.5, 0.5, 0.0664], ["N", 0.6667, 0.8333, 0.0664], ["N", 0.5, 0.0, 0.0664], ["N", 0.6667, 0.3333, 0.0664], ["N", 0.8333, 0.6667, 0.0664], ["N", 0.8333, 0.1667, 0.0664], ["Ga", 0.0, 0.5, 0.1065], ["Ga", 0.1667, 0.8333, 0.1065], ["Ga", 0.0, 0.0, 0.1065], ["Ga", 0.1667, 0.3333, 0.1065], ["Ga", 0.3333, 0.6667, 0.1065], ["Ga", 0.3333, 0.1667, 0.1065], ["Ga", 0.5, 0.5, 0.1065], ["Ga", 0.6667, 0.8333, 0.1065], ["Ga", 0.5, 0.0, 0.1065], ["Ga", 0.6667, 0.3333, 0.1065], ["Ga", 0.8333, 0.6667, 0.1065], ["Ga", 0.8333, 0.1667, 0.1065], ["N", 0.1667, 0.6667, 0.1196], ["N", 0.3333, 1.0, 0.1196], ["N", 0.1667, 0.1667, 0.1196], ["N", 0.3333, 0.5, 0.1196], ["N", 0.5, 0.8333, 0.1196], ["N", 0.5, 0.3333, 0.1196], ["N", 0.6667, 0.6667, 0.1196], ["N", 0.8333, 1.0, 0.1196], ["N", 0.6667, 0.1667, 0.1196], ["N", 0.8333, 0.5, 0.1196], ["N", 0.0, 0.8333, 0.1196], ["N", 1.0, 0.3333, 0.1196], ["Ga", 0.1667, 0.6667, 0.1597], ["Ga", 0.3333, 1.0, 0.1597], ["Ga", 0.1667, 0.1667, 0.1597], ["Ga", 0.3333, 0.5, 0.1597], ["Ga", 0.5, 0.8333, 0.1597], ["Ga", 0.5, 0.3333, 0.1597], ["Ga", 0.6667, 0.6667, 0.1597], ["Ga", 0.8333, 1.0, 0.1597], ["Ga", 0.6667, 0.1667, 0.1597], ["Ga", 0.8333, 0.5, 0.1597], ["Ga", 0.0, 0.8333, 0.1597], ["Ga", 1.0, 0.3333, 0.1597], ["N", 0.0, 0.5, 0.1728], ["N", 0.1667, 0.8333, 0.1728], ["N", 0.0, 0.0, 0.1728], ["N", 0.1667, 0.3333, 0.1728], ["N", 0.3333, 0.6667, 0.1728], ["N", 0.3333, 0.1667, 0.1728], ["N", 0.5, 0.5, 0.1728], ["N", 0.6667, 0.8333, 0.1728], ["N", 0.5, 0.0, 0.1728], ["N", 0.6667, 0.3333, 0.1728], ["N", 0.8333, 0.6667, 0.1728], ["N", 0.8333, 0.1667, 0.1728], ["Ga", 0.0, 0.5, 0.213], ["Ga", 0.1667, 0.8333, 0.213], ["Ga", 0.0, 0.0, 0.213], ["Ga", 0.1667, 0.3333, 0.213], ["Ga", 0.3333, 0.6667, 0.213], ["Ga", 0.3333, 0.1667, 0.213], ["Ga", 0.5, 0.5, 0.213], ["Ga", 0.6667, 0.8333, 0.213], ["Ga", 0.5, 0.0, 0.213], ["Ga", 0.6667, 0.3333, 0.213], ["Ga", 0.8333, 0.6667, 0.213], ["Ga", 0.8333, 0.1667, 0.213], ["N", 0.1667, 0.6667, 0.2261], ["N", 0.3333, 1.0, 0.2261], ["N", 0.1667, 0.1667, 0.2261], ["N", 0.3333, 0.5, 0.2261], ["N", 0.5, 0.8333, 0.2261], ["N", 0.5, 0.3333, 0.2261], ["N", 0.6667, 0.6667, 0.2261], ["N", 0.8333, 1.0, 0.2261], ["N", 0.6667, 0.1667, 0.2261], ["N", 0.8333, 0.5, 0.2261], ["N", 0.0, 0.8333, 0.2261], ["N", 1.0, 0.3333, 0.2261], ["H", 0.3333, 1.0, 0.247], ["H", 0.1667, 0.1667, 0.247], ["H", 0.3333, 0.5, 0.247], ["H", 0.5, 0.8333, 0.247], ["H", 0.6667, 0.6667, 0.247], ["H", 0.6667, 0.1667, 0.247], ["H", 0.8333, 0.5, 0.247], ["H", 0.0, 0.8333, 0.247], ["H", 1.0, 0.3333, 0.247], ["O", 0.674, 0.0603, 0.7539], ["O", 0.8934, 0.1998, 0.7732], ["O", 0.3164, 0.9912, 0.7844], ["O", 0.1833, 0.8011, 0.9633], ["O", 0.3012, 0.3067, 0.6532], ["O", 0.6166, 0.7674, 0.9635], ["O", 0.6854, 0.6403, 0.8009], ["O", 0.8118, 0.2026, 0.9638], ["O", 0.5489, 0.1662, 0.7955], ["O", 0.1536, 0.1211, 0.806], ["O", 0.579, 0.2822, 0.6602], ["B", 0.7978, 0.1831, 0.7537], ["B", 0.2288, 0.9584, 0.7628], ["O", 0.7582, 0.7141, 0.7562], ["O", 0.2426, 0.0682, 0.7469], ["B", 0.4666, 0.4775, 0.7023], ["O", 0.3976, 0.261, 0.8037], ["B", 0.7876, 0.2478, 0.8804], ["O", 0.1044, 0.2405, 0.9266], ["B", 0.9279, 0.4986, 0.6331], ["O", 0.9062, 0.3399, 0.8667], ["O", 0.9629, 0.6319, 0.7336], ["O", 0.3392, 0.6656, 0.6115], ["B", 0.022, 0.4672, 0.866], ["B", 0.6734, 0.9967, 0.8975], ["B", 0.6833, 0.8469, 0.859], ["O", 0.5257, 0.5061, 0.8816], ["B", 0.1742, 0.1034, 0.7297], ["B", 0.5019, 0.2675, 0.7104], ["B", 0.7515, 0.4336, 0.9432], ["O", 0.0488, 0.8441, 0.6526], ["O", 0.2201, 0.5659, 0.8013], ["B", 0.5068, 0.512, 0.9086], ["B", 0.0331, 0.0566, 0.8212], ["O", 0.8799, 0.7768, 0.9167], ["O", 0.9965, 0.9961, 0.9402], ["O", 0.1095, 0.408, 0.7642], ["B", 0.2691, 0.2865, 0.6262], ["O", 0.6247, 0.4982, 0.841], ["O", 0.3871, 0.8231, 0.6513], ["B", 0.2824, 0.1542, 0.8158], ["B", 0.2498, 0.3581, 0.6734], ["O", 0.8196, 0.7166, 0.6113], ["O", 0.4863, 0.3792, 0.7154], ["O", 0.0178, 0.1012, 0.656], ["O", 0.0332, 0.0742, 0.8488], ["O", 0.6796, 0.2728, 0.8835], ["B", 0.1474, 0.5789, 0.9081], ["O", 0.0433, 0.3845, 0.9524], ["B", 0.949, 0.9178, 0.9164], ["O", 0.5216, 0.7479, 0.7311], ["B", 0.4259, 0.378, 0.9504], ["O", 0.8532, 0.1286, 0.6123], ["O", 0.5138, 0.6099, 0.7694], ["B", 0.8125, 0.1796, 0.6337], ["B", 0.6114, 0.5812, 0.8603], ["B", 0.6157, 0.7319, 0.7156], ["B", 0.7563, 0.7875, 0.6213], ["O", 0.756, 0.833, 0.7156], ["B", 0.8971, 0.3226, 0.9512], ["B", 0.7761, 0.9394, 0.8112], ["O", 0.6458, 0.7914, 0.6101], ["O", 0.6993, 0.9153, 0.7876], ["B", 0.2297, 0.7214, 0.9508], ["O", 0.8535, 0.4007, 0.9372], ["B", 0.5273, 0.2766, 0.7998], ["B", 0.0084, 0.3176, 0.7818], ["O", 0.6951, 0.1906, 0.6315], ["O", 0.3561, 0.2372, 0.6124], ["B", 0.0206, 0.7682, 0.7411], ["B", 0.391, 0.7837, 0.6245], ["B", 0.4168, 0.9506, 0.6404], ["O", 0.5241, 0.1432, 0.9203], ["O", 0.9617, 0.9807, 0.8919], ["O", 0.6776, 0.721, 0.8565], ["O", 0.0525, 0.1619, 0.9731], ["O", 0.7199, 0.9318, 0.8366], ["B", 0.9486, 0.9888, 0.6401], ["B", 0.5555, 0.6482, 0.9498], ["B", 0.6263, 0.9717, 0.7761], ["B", 0.8344, 0.6757, 0.9366], ["O", 0.4491, 0.9281, 0.6125], ["O", 0.441, 0.1562, 0.8762], ["B", 0.0056, 0.2152, 0.6626], ["B", 0.6522, 0.657, 0.7746], ["O", 0.9598, 0.6726, 0.6868], ["B", 0.4537, 0.0318, 0.7884], ["B", 0.0838, 0.8891, 0.6262], ["O", 0.4971, 0.9368, 0.786], ["B", 0.5468, 0.1893, 0.8938], ["O", 0.201, 0.0842, 0.8821], ["O", 0.6598, 0.3778, 0.9641], ["O", 0.3432, 0.4508, 0.6915], ["O", 0.7573, 0.5399, 0.9274], ["O", 0.8197, 0.8807, 0.6432], ["B", 0.0682, 0.0482, 0.8738], ["B", 0.2165, 0.5317, 0.7741], ["B", 0.4987, 0.354, 0.6135], ["O", 0.4113, 0.1592, 0.6933], ["B", 0.6809, 0.3058, 0.6399], ["O", 0.1806, 0.3119, 0.6125], ["B", 0.1132, 0.3683, 0.9301], ["O", 0.2997, 0.6624, 0.963], ["B", 0.7451, 0.3302, 0.7221], ["O", 0.4938, 0.5139, 0.9641], ["O", 0.1952, 0.6948, 0.9234], ["B", 0.0094, 0.7092, 0.6611], ["O", 0.1677, 0.8654, 0.6105], ["O", 0.4376, 0.3857, 0.9228], ["O", 0.3143, 0.6198, 0.756], ["O", 0.0282, 0.6256, 0.6431], ["O", 0.1361, 0.8231, 0.7575], ["O", 0.1817, 0.4728, 0.9122], ["O", 0.9131, 0.9784, 0.8069], ["O", 0.6444, 0.8801, 0.8831], ["O", 0.1132, 0.5166, 0.8444], ["B", 0.8258, 0.8027, 0.7347], ["B", 0.6499, 0.5179, 0.8136], ["B", 0.5468, 0.0493, 0.935], ["O", 0.8854, 0.2178, 0.6578], ["O", 0.0185, 0.3438, 0.8095], ["O", 0.9664, 0.8507, 0.7331], ["O", 0.6396, 0.4078, 0.7986], ["O", 0.6007, 0.9775, 0.9213], ["O", 0.8067, 0.4451, 0.7054], ["B", 0.9097, 0.5794, 0.708], ["O", 0.3998, 0.0509, 0.6504], ["O", 0.2946, 0.0865, 0.8382], ["O", 0.5141, 0.4806, 0.6109], ["O", 0.5782, 0.6114, 0.7019], ["B", 0.0529, 0.1356, 0.9456], ["O", 0.6036, 0.3215, 0.611], ["O", 0.8608, 0.7075, 0.9634], ["B", 0.4636, 0.1637, 0.668], ["O", 0.1159, 0.3308, 0.6735], ["O", 0.5043, 0.0208, 0.9612], ["B", 0.1166, 0.4739, 0.8186], ["O", 0.0333, 0.9812, 0.6169], ["O", 0.826, 0.2911, 0.7363], ["O", 0.6029, 0.2523, 0.7236], ["O", 0.5502, 0.6363, 0.9221], ["B", 0.3126, 0.1106, 0.8658], ["O", 0.7786, 0.1257, 0.889], ["O", 0.1266, 0.1553, 0.7142], ["O", 0.3459, 0.2649, 0.9658], ["O", 0.7997, 0.4357, 0.6446], ["O", 0.9582, 0.4432, 0.611], ["B", 0.4496, 0.6594, 0.7522], ["O", 0.0586, 0.5595, 0.8874]]}, "definitions": "The barrier for holes is the channel's valence edge less the insulator's, and that for electrons is the insulator's conduction edge less the channel's. By our own rule, the glass's valence edge passes over one filled level for every 20 anions, which in oxides usually puts it 0.2 to 0.7 eV under the highest, and with nitrogen can put it further. Its conduction edge passes over up to as many empty levels that are spread over fewer than ten atoms.", "run_times": ["r²SCAN and HSE06 on the channel's crystal (4 atoms): 11 s on 16 vCPUs (Intel Xeon).", "melt, quench and vibrations of the glass with PET-MAD, 6 runs (130 atoms): 1,594 to 1,760 s each on 4 vCPUs (Intel Xeon).", "r²SCAN relaxation of the glass in the DFT code, 6 runs (130 atoms): 505 to 1,236 s each on 16 vCPUs (AMD EPYC, Intel Xeon).", "levels of the glass in the DFT code, once with HSE06 and twice with dielectric-dependent PBE0, 6 runs (130 atoms): 222 to 370 s each on 16 vCPUs (AMD EPYC, Intel Xeon).", "melt and quench of the insulator on the channel with PET-MAD, 10 runs (317 atoms): 855 to 2,147 s each on 16 vCPUs (AMD EPYC, Intel Xeon).", "r²SCAN relaxation of the stack in the DFT code, 10 runs (407 atoms): 371 to 999 s each on 16 vCPUs (AMD EPYC, Intel Xeon)."]}